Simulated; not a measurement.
{"what": "Modifying a surface, as before an etch: added HF, on hydroxylated α-Al₂O₃(0001), with 15.3 bridging OH per nm²", "coverage": "2 HF molecules in the cell, which is 1.5 per nm², or 2/7 for each (1×1) cell of the unreconstructed face", "series": "The coverage changes, through 1, 2, 4, 6 and 8 in the cell.", "method": "Plane-wave PAW DFT in our DFT code, with a smooth cutoff centred on 570 eV, a Γ-centred 2×2 mesh, a dipole correction, and Gaussian smearing of 0.02 eV, extrapolated to zero. Slabs and gases were relaxed in r²SCAN+rVV10. RPBE, rev-vdW-DF2 and HSE06 are single points on the r²SCAN+rVV10 structures and lattice, and of those only rev-vdW-DF2 has dispersion. The cell keeps the untreated lattice, so a modified layer can be strained. Energies have no zero-point, thermal or spin–orbit terms, and none is a barrier. Each slab's energy had a search for lower electronic states, spin-polarised ones included (a lighter one in HSE06). Each gas is the lowest of a few shapes, in each functional's own lowest spin, which needn't be the measured ground state.", "starting_surface": "Al₄₉H₂₁O₈₄, over 137.0 Å². The slab was cut from the bulk crystal, with 4 Al–O₃–Al layers, of which the lowest is held. Each outer Al was replaced by three H. Its back is bare and relaxed.", "search": "Basin hopping with short anneals, on the learned potentials PET-MAD-XS and PET-MAD-S (1.6), which have no spin, tried 4,010 structures, with the added atoms on the surface, in its bonds and beneath it. From the lowest, 400 more were tried on another learned potential. The lowest structures with other added elements were also tried here, first on a learned potential. The surface's own atoms could move, but none was added or lost. A structure didn't count if a molecule had come off (but for a hydride that hydrogen bonds hold), if two like added atoms had bonded, if one lay among the held atoms, or if it stood over 6 Å above the starting top. DFT calculated 20 of them and relaxed 17, with PET-MAD-S choosing the optimiser's steps. The lowest in this cell needn't be the real surface's form, nor one that it can reach.", "known_errors": "This surface's values haven't been checked against measurements. On elemental metals, r²SCAN+rVV10 overbound 14 measured adatoms by a mean 12% of their bonds (0.41 eV), and RPBE erred by 5%. Against nine measured enthalpies of reactions among main-group gases, the bare electronic energies were off by a mean 2% (0.16 eV) in r²SCAN+rVV10, 8% in RPBE, 5% in rev-vdW-DF2 and 2% in HSE06. Against four of tungsten's fluorides, which also lack spin–orbit coupling, r²SCAN+rVV10 overbound by a mean 7% (0.9 eV). Removal energies haven't been checked against measurements, and aren't etch rates. They can jump by several eV between coverages, with how well the hole heals. Of about 1,600 whose remaining atoms another calculation also reached, a fifth were over 10% lower with the rest in its lowest known form. RPBE's removal energies can be far below the others'. In one test each on Si, TiN and HfO₂, relaxing the slabs in RPBE at its own volume raised them by 1, 5 and 19% (up to 0.65 eV), which closed under a fifth of that difference. A second search, twice as hard and from another seed, ended over 0.05 eV a cell above or below the first in 3 of 78 plain overlayers, and in 33 of 76 rebuilt layers. Those 33 differed by a median 3% of the mean reaction energy (0.04 eV), and four by over 10%. On the same structures and one k-point, VASP differed from our DFT code by a mean 0.7% in both 173 reaction energies (0.01 eV) and 100 removal energies (0.03 eV). Lower structures can still have been missed. A rebuilt layer's shift of levels depends on the structure that its search ended in, which all the methods share. In 76 such layers a second search moved it by a mean 22% (0.24 eV) in r²SCAN+rVV10, and by up to 2 eV, with a change of sign. It moved 78 plain overlayers' shifts by a mean 4%, and seven of those by 0.05 to 0.5 eV.", "lowest_structure_in_r²SCAN+rVV10": "Back bonds broken in the cell: 4 (4 of them to the starting surface's bridging OH, NHₓ or F). Added atoms that lie beneath a neighbour, other than H on N, O or a halogen: 0. Still whole: 0 of the 2 HF. Formed, and still on the surface: 2 H₂O.", "reaction_energies_eV (negative is downhill)": [{"reaction": "HF(g) → HF(surface, split or whole)", "mean_from_the_starting_surface": {"r²SCAN+rVV10": -1.37, "RPBE": -1.06, "rev-vdW-DF2": -1.29, "HSE06": -1.2}, "methods_on_its_sign": "they agree", "mean_from_1_to_2_in_the_cell": {"r²SCAN+rVV10": -1.36, "RPBE": -1.06, "rev-vdW-DF2": -1.29, "HSE06": -1.2}}], "taking_off_an_atom": {"about": "The energy to take one atom of the surface into the gas, alone or with ligands from within 5 Å. PET-MAD-S ranked up to 12 unlike atoms that have enough within that reach, mostly with only their own and the nearest others, and DFT relaxed what the easiest of those left behind. That had no further search, so each value is an upper bound on its reaction's energy in this cell. A lone atom was taken from a modified site. Bonds and moves are net changes, since a like atom can drop into the hole. Only these products were tried.", "from_this_surface": [{"leaves_as": "H₂O(g)", "its_unpaired_electrons_in_r²SCAN+rVV10": 0, "energy_eV": {"r²SCAN+rVV10": 0.67, "RPBE": 0.29, "rev-vdW-DF2": 0.64, "HSE06": 0.48}, "methods_on_the_sign": "they agree", "its_ligands": "It had 2 of its 2 ligands already.", "atoms_tried": 12, "largest_move_of_the_rest_Å": 0.29}]}, "the_modified_layer": {"about": "All in r²SCAN+rVV10, as means over each group. For the surface's own atoms, two numbers are the values before and after the modification. Bonds are judged by distance. A back bond joins two of the starting surface's atoms, other than H and terminal groups, and counts as broken once it's 25% longer or another atom has gone into it. ICOHP (more negative for a stronger covalent bond, and not a bond energy) and the bond order ICOBI come from our DFT code's own, still provisional projection, and compare only between bonds of the same elements. Bader's charges are left out where their basins are in doubt. Löwdin's depend on the projection, and show only trends.", "added_atoms": [{"atoms": "2 F, bonded to 2 Al", "height_over_those_Å": 1.0, "Bader_charge_e": -0.91, "Löwdin_charge_e": -0.48, "F–Al": {"length_Å": 1.846, "range_Å": [1.78, 1.91], "ICOHP_eV": -4.9, "ICOBI": 0.34}}, {"atoms": "2 H, bonded to 1 O", "height_over_those_Å": 0.84, "Bader_charge_e": 0.58, "Löwdin_charge_e": 0.43, "H–O": {"length_Å": 0.959, "ICOHP_eV": -9.13, "ICOBI": 0.82}}], "lowest_and_highest_added_atom_over_the_starting_top_Å": [-0.94, 2.26], "mean_distance_to_the_nearest_like_added_atom_Å": {"H": 4.62, "F": 4.75}, "the_surface's_atoms": [{"atoms": "4 Al, bonded to 1 F of the added atoms", "rise_Å": -0.02, "Bader_charge_e": [2.6, 2.6], "change_of_Löwdin_charge_e": 0.03, "back_bonds_an_atom": {"before": 6.0, "kept": 5.0, "broken": 1.0}, "kept_back_bonds": {"to": "O", "length_Å": [1.896, 1.885], "ICOHP_eV": [-4.79, -4.88], "ICOBI": [0.399, 0.405]}}, {"atoms": "2 lifted O, bonded to 1 H of the added atoms", "rise_Å": 2.32, "Bader_charge_e": [-1.44, -1.23], "change_of_Löwdin_charge_e": -0.01, "back_bonds_an_atom": {"before": 2.0, "kept": 0.0, "broken": 2.0}}], "broken_back_bonds_in_the_cell": 4, "held_by_hydrogen_bonds_alone": {"H₂O": 2}}, "levels_eV": {"about": "The edges are the highest filled and lowest empty levels on the mesh, from the vacuum over the top face. The whole slab's are often states of its untreated back. They are a thin slab's, which may be surface states, and aren't the bulk's ionisation energy or electron affinity.", "edges": {"r²SCAN+rVV10": {"before": {"whole_slab": [-5.57, -0.57]}, "after": {"whole_slab": [-5.92, -0.58]}}, "HSE06": {"before": {"whole_slab": [-6.32, -0.63]}, "after": {"whole_slab": [-6.7, -0.68]}}}, "rise_of_the_vacuum_level_over_the_held_atoms'_potential": {"r²SCAN+rVV10": 0.35, "RPBE": 0.34, "rev-vdW-DF2": 0.32, "HSE06": 0.38}}, "other_structures": {"others_that_r²SCAN+rVV10_relaxed_to_within_0.01_to_0.2_eV_a_cell": 6, "some_with_other_sites_or_bonds (which needn't be the next lowest)": [{"r²SCAN+rVV10_energy_above_this_one_eV_a_cell": 0.87, "added_atoms": "2 F bonded to 1 H; 2 H bonded to 1 F. Broken bonds of the surface's own: 0."}]}, "structure": {"about": "Relaxed in r²SCAN+rVV10, in Cartesian Å, and without its 70 deepest atoms.", "cell": [[12.576, 0.0, 0.0], [-6.288, 10.891, 0.0], [0.0, 0.0, 27.0]], "added": ["H 1.53 9.52 11.73", "H 6.77 3.13 11.71", "F 9.60 1.17 8.54", "F -4.79 10.49 8.54"], "others": ["O 1.12 9.73 10.89", "O 6.48 3.51 10.88", "H 1.75 9.44 10.18", "H 7.10 3.20 10.17", "H 7.16 0.24 9.52", "H 6.21 4.92 9.52", "H -0.13 9.12 9.51", "H 5.25 2.87 9.50", "H 8.86 5.99 9.49", "H 0.78 4.44 9.49", "H -2.64 8.00 9.47", "H 1.97 6.38 9.46", "H 5.39 9.50 9.45", "H 2.68 1.62 9.44", "H -1.78 3.20 9.43", "H 4.69 6.61 8.86", "H 3.99 5.06 8.67", "H -0.58 6.83 8.67", "H 7.58 8.35 8.66", "H 4.78 0.61 8.65", "O 3.15 4.59 8.65", "H 0.31 2.17 8.65", "O -1.33 6.21 8.63", "O 4.26 7.44 8.63", "H 3.13 9.87 8.63", "O 1.59 6.65 8.63", "O 2.34 9.31 8.62", "O 5.97 5.17 8.61", "O 7.69 3.11 8.61", "O 6.79 7.78 8.61", "O -2.24 10.87 8.61", "H 8.45 3.73 8.60", "O -0.44 1.55 8.60", "O 6.98 0.46 8.60", "O -2.96 8.24 8.59", "O -0.27 8.90 8.59", "O 10.51 3.54 8.58", "O 5.14 9.82 8.58", "O 2.41 1.95 8.58", "O 0.62 4.21 8.57", "O 8.70 5.76 8.57", "O 5.11 2.67 8.57", "Al -0.92 4.69 7.74", "Al 3.55 3.08 7.73", "Al -1.80 9.35 7.73", "Al 2.72 7.76 7.73", "Al 7.17 6.25 7.72", "Al -0.02 0.04 7.71", "Al 8.07 1.57 7.70", "Al 0.91 9.85 7.41", "Al 5.40 8.33 7.40", "Al 1.80 5.17 7.40", "Al -2.69 6.74 7.40", "Al 6.26 3.63 7.39", "Al 2.70 0.51 7.37", "Al 10.79 2.09 7.37", "O 1.32 8.25 6.48", "O 7.45 4.79 6.48", "O 0.22 5.63 6.48", "O 5.80 6.71 6.47", "O -2.29 5.15 6.47", "O 2.98 6.33 6.47", "O 4.69 4.07 6.47", "O -1.52 7.90 6.47", "O -3.19 9.81 6.47", "O 2.20 3.58 6.47", "O 8.36 0.12 6.47", "O -0.68 10.29 6.47", "O 6.70 2.04 6.46", "O 3.81 8.74 6.46", "O 11.18 0.49 6.46", "O 9.20 2.52 6.46", "O 8.30 7.18 6.46", "O 6.57 9.46 6.46", "O -0.62 3.24 6.46", "O 3.87 1.67 6.45", "O 1.11 0.96 6.45", "Al 0.01 7.26 5.62", "Al 8.98 4.16 5.61", "Al 5.39 1.03 5.61", "Al 4.49 5.70 5.61", "Al 3.59 10.37 5.61", "Al -4.49 8.82 5.61", "Al 0.90 2.59 5.61"]}, "run_times": ["r²SCAN+rVV10 relaxation of the starting surface in our DFT code, with other functionals' single points (154 atoms): 401 s on 16 vCPUs (AMD EPYC).", "r²SCAN+rVV10 relaxations of a gas in our DFT code, with other functionals' single points, 2 runs (2 to 3 atoms): 800 to 1,851 s each on 8 vCPUs (AMD EPYC).", "relaxations with the treatment undone, on the learned potential PET-MAD-S (1.6): 28 s on 16 vCPUs (AMD EPYC).", "HSE06 single points in our DFT code, from r²SCAN+rVV10's states (154 atoms): 37 s on one H100.", "basin hopping on the learned potentials PET-MAD-XS and PET-MAD-S (1.6), 2 runs (158 atoms): 4,155 to 4,843 s each on 16 vCPUs (AMD EPYC).", "random changes to structures, with no calculation, 2 runs: 9 to 12 s each on 4 vCPUs (AMD EPYC).", "relaxations with a learned potential, and not DFT, 3 runs (158 atoms): 2 to 46 s each on one shared H100.", "r²SCAN+rVV10 relaxations of a coverage's candidates in our DFT code, with other functionals' single points (158 atoms): 3,543 s on 16 vCPUs (Intel Xeon).", "r²SCAN+rVV10 relaxations of the surfaces that products leave behind, in our DFT code, with other functionals' single points (155 atoms): 869 s on 16 vCPUs (Intel Xeon).", "HSE06 single points in our DFT code, from r²SCAN+rVV10's states (158 atoms): 53 s on one H200."]}